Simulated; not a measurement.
{"formula": "Y2MgMnO6", "space_group": "C2/m", "property": "band gap and magnetic moments under pressure", "method": {"name": "r²SCAN+U (U = 1.7 eV on Mn), from cells of slightly less and more volume with the shape and atoms relaxed, at 0 K", "program": "dft", "known_error": "In our tests of r²SCAN on nine mostly stiff crystals without moments, the gap's dE/d ln V was on average 1.0 eV from the measured one and its dE/dP 7 meV per GPa, though a soft crystal's error per GPa can be many times that, and those tests say nothing of a magnet's slopes."}, "notes": ["The remaining notes are on the crystal's structure and ground state.", "In our tests on oxides, the gap in r²SCAN with a U missed measured ones by 0.5 eV on average, and was about as often too wide as too narrow.", "r²SCAN+U can choose the wrong magnetic order, or give one to a crystal that really has none."], "values": {"gap_slope_with_pressure_meV_per_GPa": 37.6, "gap_slope_with_log_volume_eV": -6.17, "least_direct_gap_slope_with_log_volume_eV": -5.6, "log_moment_slope_with_log_volume": 0.38, "hydrostatic_bulk_modulus_GPa": 164}, "structure": {"cell": {"a": 9.269, "b": 5.312, "c": 5.358, "beta": 124.35}, "sites": [["Y", "4i", 0.2486, 0, 0.7279], ["Mg", "2a", 0, 0, 0], ["Mn", "2d", 0, 0.5, 0.5], ["O", "4i", 0.2624, 0, 0.1562], ["O", "8j", 0.0608, 0.2553, 0.3206]], "relaxed_in": "r²SCAN+U (U = 1.7 eV on Mn)", "starting_structure": "a calculated one from the Alexandria database"}, "ground_state": {"method": "r²SCAN+U", "program": "dft", "energy_above_hull_meV_per_atom": 49, "band_gap_eV": 3.12, "magnetic_order": "antiferromagnetic"}, "notes_on_the_results": {"notes": ["With 2% less and more volume (steps of 0.02 in ln V), and the shape and atoms relaxed, in the same magnetic order, the pressure changes by +3.44 and −3.13 GPa, which is a bulk modulus of 164 GPa. Each 1% of volume changes a by 0.35%, b by 0.35% and c by 0.18%, and the angles too.", "The r²SCAN+U gap changes by +123 meV when squeezed and by −124 meV when stretched, so dE/d ln V is −6.17 eV and dE/dP is 37.6 meV per GPa.", "The least direct gap changes by +110 meV when squeezed and by −113 meV when stretched, so its dE/d ln V is −5.60 eV and its dE/dP is 34.0 meV per GPa.", "The integral of the spin density's size, which is 0.34 μB per atom, changes by −0.73% when squeezed and by +0.78% when stretched, so d ln m/d ln V is 0.38.", "The remaining notes are on the crystal's structure and ground state.", "The crystal lies 49 meV per atom above another structure of this formula, one from Alexandria in space group P2_1/c."]}, "run_times": {"this_property": ["r²SCAN+U relaxation in a fixed cell, 9 runs (20 atoms, 192 k-points, spin-polarised): from 26 s (2 steps) to 63 s (4 steps) on 16 vCPUs (AMD EPYC), summing to 7.2 min.", "r²SCAN+U single point with band energies, 3 runs (20 atoms, 192 k-points, spin-polarised): from 24 s to 40 s (both of those: bands at 94 k-points) on 16 vCPUs (AMD EPYC), summing to 89 s.", "Together these used 2.3 vCPU-hours."]}}